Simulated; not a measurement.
{"formula": "NaRaRhF6", "space_group": "P312", "property": "spin–orbit splittings at the band edges", "method": {"name": "r²SCAN with spin–orbit coupling", "program": "dft", "known_error": "In our tests on 11 semiconductors with no atom heavier than tellurium, r²SCAN's split-off energies were typically 5% under the measured ones (in Carrier and Wei, arXiv:cond-mat/0403409), while its gaps are usually too narrow, and its spin splittings have had only one test against measurement (Sakano et al., arXiv:1205.3005)."}, "notes": ["The bands, and so the gap, were made self-consistent with spin–orbit coupling, with no atom moved.", "Coordinates of k are in the reciprocal axes of the conventional cell.", "The remaining notes are on the crystal's structure and ground state.", "Nearly all the compounds of Ra from which the hull is built are copies of like elements' compounds, so a missing competing phase is likelier than usual.", "In our tests on compounds of Rh, Ir, Pd, Pt or Au with oxygen or a halogen, the gap in r²SCAN was typically 30 to 50% narrower than HSE06's, which may itself be too wide.", "With spin–orbit coupling a gap in r²SCAN is usually too narrow, so it needn't be nearer the real one than the gap without."], "structure": {"cell": {"a": 5.636, "c": 5.684}, "sites": [["Na", "1a", 0, 0, 0], ["Ra", "1d", "1/3", "2/3", 0.5], ["Rh", "1e", "2/3", "1/3", 0], ["F", "6l", 0.3718, 0.0524, 0.7983]], "relaxed_in": "r²SCAN", "starting_structure": "a guess, made by putting other elements into a known structure and scaling its cell"}, "values": {"r²SCAN_gap_without_the_coupling_eV": 2.76, "r²SCAN_gap_with_the_coupling_eV": 2.63, "valence_top_at": "near k = (0.33, 0.33, 0.4)", "conduction_bottom_at": "near k = (0.33, 0.33, 0.09)", "valence_split_off_energy_eV": 0.24, "valence_spin_splitting_meV": 37, "conduction_spin_splitting_meV": 25}, "ground_state": {"method": "r²SCAN", "program": "dft", "energy_above_hull_meV_per_atom": 0, "magnetic_order": "none"}, "notes_on_the_results": {"notes": ["Without the coupling, the valence edge at L has three levels within 87 meV. With it, the second pair of levels there lies 219 meV lower than the first, and the third 276 meV lower. That fits one threefold level which the crystal field has split, with a split-off energy of 238 meV, though the levels' orbitals weren't examined. The coupling has the reverse of its sign in p orbitals, so papers often give this energy a minus sign.", "Without the coupling, the conduction edge isn't a threefold level that lies clear of the other bands, so it gets no split-off energy.", "Spins at the valence edge: the band's two branches lie 37 meV apart, with their spins along [0 0 1]. The edge is a valley away from the k-points at which time reversal makes them meet, so it has no linear coefficient. Of such points the band comes nearest to the edge at L, 28 meV lower, near which its branches part by 2αk, with α of 0.10 eV Å roughly along [0 3 1], under 0.05 along [2 1 0], and next to nothing at right angles to both.", "Spins at the conduction edge: the band's two branches lie 25 meV apart, with their spins along [0 0 1]. The edge is a valley away from the k-points at which time reversal makes them meet, so it has no linear coefficient. Of such points the band comes nearest to the edge at L, 37 meV higher, near which its branches part by 2αk, with α of 0.10 eV Å roughly along [0 3 2], under 0.05 roughly along [0 2 −3], and next to nothing at right angles to both."]}, "run_times": {"this_property": ["r²SCAN+SOC single point with band energies (9 atoms, 4×4×4 k-mesh, with a search for the band edges over many further k-points): 74 s on 16 vCPUs (Intel Xeon)."]}}